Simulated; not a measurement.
{"series": "Selective deposition: MoO₂Cl₂ [dichlorodioxomolybdenum], after butanal, on two surfaces. The first is each member in turn, and the second is amorphous HfO₂ with 6.7 OH per nm²", "what_changes": "the first surface", "about": "These values are gathered from the members' own records, and the series may have further members that aren't given here. A pair of members is compared in the methods that have both. The methods disagree on it if two put it in opposite orders, each by more than any stated margin, and it's otherwise too close to tell if one is within that margin. Signs are counted likewise. A percentage is null where the mean size is within the margin. Agreement between methods doesn't show that they're right.", "quantities": [{"quantity": "the inhibitor's binding energy on the first clean surface less that on the second, in eV, which is negative where the first binds it more strongly", "methods_and_checks": ["Plane-wave PAW DFT, on periodic slabs. Learned potentials quenched any glass and proposed the poses and paths, and r²SCAN+rVV10 refined the lowest, so it gives the structures, bond lengths and charges. The other functionals' energies are single points on those structures, with hybrids only where the slab has a gap. A lower pose or path may exist, and only a few sorts of first reaction were searched. This method's transition states missed our check against measurements: r²SCAN+rVV10 put 18 of 19, mostly of small molecules on silicon and metals, lower against the gas than experiments do, and was off by 0.38 eV on average (76% of their mean size, or 3.7 decades in a rate at 250 °C), and rev-vdW-DF2 by 0.30 eV (59%). A second check judged r²SCAN+rVV10's mean errors by pass marks that we fixed beforehand. Its measurements are mostly of small molecules, and its desorptions mostly of weakly bound ones, near 200 K. The 55 free-energy barriers to desorption from metals were 22% off, mostly too high, which passes, but is no better than guessing one value for all (rev-vdW-DF2 was 30% off, mostly too low, and misses). Without Au and Ag r²SCAN+rVV10's error is 32%, which would miss. The 31 on bare oxides and graphite were 18% off, which passes (rev-vdW-DF2 was 29% off, and misses). The 20 prefactors of desorption were 1.5 decades off, mostly too high, which only just passes, but is no better than guessing one value for all. The 16 free-energy barriers to a first reaction on metals were 26% off, mostly too low, which misses (rev-vdW-DF2 was 26% off, mostly too low, and misses). The 14 free-energy barriers to a layer's decomposition on metals were 51% off, mostly too high, which misses, and is no better than guessing one value for all (rev-vdW-DF2 was 50% off, and misses). The worst was four times too high, in a perfect layer that left its fragments no free site, and 3 more layers gave no value. The 10 chances that a precursor reacts at a collision were 4.2 decades off, too high in 8, which misses, and is no better than guessing one value for all (rev-vdW-DF2 was 4.0 decades off, too high in 8, and misses). About half of those references are our estimates from the dose that saturates a face, whereas the calculation is for its best site. The 12 chances that H₂ or CH₄ reacts at a collision with a metal were 1.6 decades off, too high in 12, which passes (rev-vdW-DF2 was 1.0 decades off, too high in 10, and passes). The 43 full layers' densities were 27% off, which misses. On metals the outcome was right for 42 of 43 molecules that react on heating, and 18 of 27 that leave whole, which misses. Another 5 of its slowest cases hadn't ended. No rate was checked for a precursor of Mo, Ru or Hf, on a native oxide, or for any precursor on a layer. These are calculated steps on ideal slabs, and no forecast of whether or where a film grows, even where the methods agree. A rule that we built on such steps called 22 of 50 published cases of selective deposition rightly (44%), where always saying “no selectivity” gets 25."], "members": [{"member": "bare C54-TiSi₂(001)", "note": "Its binding on TiSi₂(001) has these doubts. The bound molecule has a bond far longer than in the gas (C–O, by 21%), so it's only loosely called whole.", "r²SCAN+rVV10": -1.23, "rev-vdW-DF2": -1.26, "optB88-vdW": -1.08}, {"member": "bare Co(0001)", "r²SCAN+rVV10": -0.12, "rev-vdW-DF2": -0.02, "optB88-vdW": 0.18}, {"member": "bare Mo(110)", "r²SCAN+rVV10": -1.38, "rev-vdW-DF2": -1.29, "optB88-vdW": -1.02}, {"member": "bare Pt(111)", "note": "Its binding on Pt(111) has these doubts. The program warned of the electronic state or energy of the bound molecule (unconfirmed nonmagnetic state).", "r²SCAN+rVV10": 0.28, "rev-vdW-DF2": 0.38, "optB88-vdW": 0.55}, {"member": "bare Ru(0001)", "r²SCAN+rVV10": -0.44, "rev-vdW-DF2": -0.34, "optB88-vdW": -0.05}, {"member": "bare TiN(100)", "r²SCAN+rVV10": -0.37, "rev-vdW-DF2": -0.18, "optB88-vdW": -0.15}, {"member": "bare W(110)", "r²SCAN+rVV10": -1.53, "rev-vdW-DF2": -1.34, "optB88-vdW": -1.02}, {"member": "bare cubic TaN(100), distorted", "note": "Its binding on TaN(100) has these doubts. The bound molecule has a bond far longer than in the gas (C–O, by 21%), so it's only loosely called whole. The single point of the bound molecule, whose energy is the one used, lies 0.05 eV below the run that made its structure, so the two are probably in different electronic states. Our TaN(100) has only three planes, which may be too few. ", "r²SCAN+rVV10": -1.65, "rev-vdW-DF2": -1.27, "optB88-vdW": -1.36}], "agreement": {"margin": 0.05, "all methods": {"on_each_member's_sign": {"agree": 6, "disagree": 1, "too_close_to_tell": 1}, "on_each_pair's_order": {"agree": 21, "disagree": 4, "too_close_to_tell": 3}}, "rev-vdW-DF2 against r²SCAN+rVV10": {"on_each_member's_sign": {"agree": 7, "disagree": 0, "too_close_to_tell": 1}, "on_each_pair's_order": {"agree": 23, "disagree": 1, "too_close_to_tell": 4}, "mean_difference": 0.14, "mean_absolute_difference_as_percent_of_the_mean_size": 16.9, "mean_absolute_difference_in_changes_between_members_as_percent_of_their_mean_size": 14.9}, "optB88-vdW against r²SCAN+rVV10": {"on_each_member's_sign": {"agree": 6, "disagree": 1, "too_close_to_tell": 1}, "on_each_pair's_order": {"agree": 24, "disagree": 3, "too_close_to_tell": 1}, "mean_difference": 0.311, "mean_absolute_difference_as_percent_of_the_mean_size": 35.6, "mean_absolute_difference_in_changes_between_members_as_percent_of_their_mean_size": 15.0}}}]}